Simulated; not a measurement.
{"formula": "La6AuS5", "space_group": "C2/m", "property": "electric field gradients and quadrupole couplings", "method": {"name": "r²SCAN+rVV10", "program": "dft", "known_error": "In our tests on 74 crystals, 83 quadrupole couplings of various elements lay typically 10% from the measured ones, and within 25% four times in five, though small ones can be far off."}, "notes": ["Spin–orbit coupling is left out, which can move the gradients at and beside Au. In our tests it moved some heavy elements' by next to nothing, and Bi's in Bi₂Se₃ by over half."], "caution": "Some of these results are doubtful; see the notes after them.", "structure": {"cell": {"a": 7.264, "b": 12.578, "c": 7.247, "beta": 109.46}, "sites": [["La", "4i", 0.2564, 0, 0.745], ["La", "8j", 0.2443, 0.3289, 0.7453], ["Au", "2a", 0, 0, 0], ["S", "2d", 0, 0.5, 0.5], ["S", "4g", 0, 0.3337, 0], ["S", "4h", 0, 0.1651, 0.5]], "relaxed_in": "r²SCAN+rVV10", "starting_structure": "a calculated one from the Alexandria database"}, "values": {"sites": null}, "ground_state": {"method": "r²SCAN+rVV10", "program": "dft", "energy_above_hull_meV_per_atom": 29, "magnetic_order": "none"}, "notes_on_the_results": {"notes": ["The gradients are for atoms at rest. Vzz is the tensor's principal value of largest size, in 10²¹ V/m², and η its asymmetry. C_Q is the size of eQVzz/h, for ¹⁹⁷Au, which has spin 3/2 and Q = +547 mb (Stone, IAEA, INDC(NDS)-0833, 2021). A site's number counts its element's sites in the structure's order. None is given as a value, since a gradient at Au didn't settle.", "The gradient at Au didn't settle, since its Vzz of about −2.06 changes by 0.63 on a coarser mesh of k-points.", "Vzz at other sites: La1 −3.25, La2 −3.69, S1 −0.92, S2 +0.54, S3 +0.41 (with η = 0.98, so of unsure sign).", "At another element's site that isn't called unsure, a coarser mesh of k-points may change the gradient by up to a quarter, or by 0.04 × 10²¹ V/m² where it is small."]}, "run_times": {"this_property": ["r²SCAN+rVV10 single point with electric field gradients, 2 runs (12 atoms, 800 eV cutoff): 30 s (288 k-points) and 77 s (600 k-points) on 16 vCPUs (AMD EPYC)."]}}